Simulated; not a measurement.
{"formula": "FeSb3(PO4)6", "space_group": "R3", "property": "magnetic ground state among collinear orders", "method": {"name": "r²SCAN+U (U = 2.5 eV on Fe)", "program": "dft", "known_error": "On oxides and halides with a U in our tests, it told rightly whether a magnet has a net moment or is an antiferromagnet in 158 of 184, missed measured ordered moments by 0.3 μB on average, and gave an order to 10 of 11 that really have none. Its competing phases and elements may have used one too. Put on one zero, their energies agreed within 0.13 meV per atom in nine of ten, but about one magnetic run in fifty ended in another state."}, "notes": ["The moments are spins alone, and a site's is that within a sphere whose radius is about 0.4 of its atom's shortest bond.", "A label such as O2 counts that element's sites, in the structure's order.", "The values with spin–orbit coupling rest on a further run, with no atom moved and the spins started along c. All the others leave it out.", "In our tests on oxides, the gap in r²SCAN with a U missed measured ones by 0.5 eV on average, and was about as often too wide as too narrow."], "caution": "Some of these results are doubtful; see the notes after them.", "values": {"magnetic_order": "ferromagnetic", "kind_of_order_is_decided_in_this_method": false, "net_moment_μB_per_formula_unit": 5.0, "magnetisation_T": 0.13, "site_moments_μB": {"Fe": 4.1, "O2": 0.06, "O7": 0.06}, "with_spin_orbit": {"sizes_of_spin_moments_μB": {"Fe": 4.1}, "net_spin_moment_μB_per_formula_unit": 5.0}, "without_it_on_the_same_k_points": {"sizes_of_spin_moments_μB": {"Fe": 4.1}, "net_spin_moment_μB_per_formula_unit": 5.0}}, "structure": {"cell": {"a": 8.322, "c": 22.278}, "sites": [["Fe", "3a", 0, 0, 0.0038], ["Sb", "3a", 0, 0, 0.2145], ["Sb", "3a", 0, 0, 0.5002], ["Sb", "3a", 0, 0, 0.7094], ["P", "9b", 0.0027, 0.2859, 0.1059], ["P", "9b", -0.002, 0.7128, 0.6087], ["O", "9b", 0.0808, 0.2189, 0.7601], ["O", "9b", 0.0805, 0.2206, 0.0576], ["O", "9b", -0.007, 0.8014, 0.5484], ["O", "9b", -0.0236, 0.8061, 0.2691], ["O", "9b", 0.1445, 0.46, 0.8337], ["O", "9b", 0.1991, 0.7534, 0.3251], ["O", "9b", 0.1898, 0.7521, 0.6222], ["O", "9b", 0.1297, 0.4972, 0.1153]], "relaxed_in": "r²SCAN+U (U = 2.5 eV on Fe)", "starting_structure": "a calculated one from the Materials Project"}, "ground_state": {"method": "r²SCAN+U", "program": "dft", "energy_above_hull_meV_per_atom": 0}, "notes_on_the_results": {"notes": ["The crystal's relaxation moved far from the starting structure.", "The magnetic order is undecided, since the lowest states are too close to rank with confidence. One of them has opposed spins and no net moment, and the values are for another. The spins lie 8.3 Å or more apart and hardly couple, so they would be paramagnetic at all but the lowest temperatures.", "This is the lowest state found from five collinear starts. With the full k-points, and relaxed only where that promised a gain, the best other state, in which the share of Fe–Fe pairs that are opposed is 2/3 at 8.32 Å and 2/3 at 8.84 Å, lies within 0.1 meV per Fe of it."]}}